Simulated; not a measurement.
{"step": "Al(N(CH3)2)(Cp)* → Al(Cp)* + N(CH3)2*", "abbreviations": {"Cp": "cyclopentadienyl, C5H5"}, "face": "RhAl(110)", "about": "Part of a network of reactions for the thermal atomic layer deposition of RhAl on itself. The slab was cut from the crystal at rev-vdW-DF2's lattice (a = 2.990 Å), and is 6.4 Å thick, with its lowest 50% of atoms held and Al and Rh outermost. In rev-vdW-DF2 it had the lowest surface energy of 8 endings of 5 low-index faces that aren't polar, each in its smallest cell, at chemical potentials midway between those of the film's equilibria with its two neighbouring solids. In rev-vdW-DF2's tests of this slab with Cl, CO and an adatom, a finer k-mesh than the energies' moved an energy of adsorption by up to 0.04 eV (2.3%), a wider cell (where the site was the same) by 0.009 eV (0.5%), and more held layers by 0.06 eV (3.7%), where the percentages are of those energies' mean size.", "method": "Plane-wave PAW DFT in our DFT code. rev-vdW-DF2 made the structures and vibrations, from starts that learned potentials proposed, and r²SCAN+rVV10, optB88-vdW and RPBE are single points on those structures. optB88-vdW is close kin to rev-vdW-DF2, so their agreement shows little, and RPBE has no dispersion, so it binds large fragments too weakly. A star marks what is adsorbed. Each fragment is alone in its cell on a clean face, where a film that grows is crowded and rough. Energies are electronic, with no zero-point energy unless they say so. The slab is Al32Rh32, with its lowest 32 atoms held, in a cell of 1.01 nm² by 25 Å, with a dipole correction. Its k-mesh is 2×2 shifted for structures and 3×3 for energies, which are extrapolated from a Gaussian smearing of 0.2 eV. Each energy had a search for lower electronic states. rev-vdW-DF2's also tested for a magnet, and the other methods have spin only where it found one. Wavenumbers are with the slab held still, so by the reduced mass the stretch of a bond to one of its atoms is too low, by up to about half where that atom is much the lighter. Reactants and products are each at their lowest found, and apart, from runs that aren't among those timed here. Atoms count as bonded within 1.22 times the sum of their covalent radii plus 0.1 Å, and hollows of different stacking aren't told apart.", "search": "The learned potential PET-MAD began 18 scans and 40 guesses with the bonds half made, and refined the lowest, which it also tried at 24 other places. Another learned potential climbed from 32 copies of the lowest tops. DFT tried 2 of the lowest paths, and a lower one may exist. Moves between sites and conformers are taken to be faster than the step. One calculator jumped between all these structures, which is the likely cause of any warning on its trajectory's energy.", "known_errors": ["Against 15 barriers of small molecules on Ru, Rh, Ir and NiAl, derived from measurements (three are those of functionals that match molecular beams, one of them RPBE), the mean absolute error was 0.41 eV (46% of the mean size) in rev-vdW-DF2, 0.50 (55%) in r²SCAN+rVV10, 0.35 (39%) in optB88-vdW and 0.16 (18%) in RPBE. On average rev-vdW-DF2 put the 7 from the gas 0.56 eV (77%) too low, the 5 splittings on the surface 0.29 eV (31%) too low and the 3 recombinations 0.28 eV (22%) too high. In rev-vdW-DF2, 29 differences between them of over 0.2 eV (0.87 on average) were 58% off, and 86% had the right sign. So rev-vdW-DF2 missed our pass mark (0.2 eV and 25%, with differences under 50% off and 85% right in sign). RPBE met it. Trends between faces are barely tested. No measured case had a halogen, a precursor or a large ligand, or was on Mo or a silicide.", "In all 26 whole reactions that were checked against tabulated enthalpies (of metal halides, carbonyls and RuO₄), all four methods put the way from the gaseous precursor to the film too far uphill, by a mean 1.6 to 1.9 eV a molecule (47% to 57% of the mean size). Their spread doesn't show this error, and how it's shared among the steps is unknown.", "A random 162 steps were searched again on PET-MAD alone, about three times as hard and from another seed. In rev-vdW-DF2 its top was over 0.1 eV lower (about 14% of a typical barrier) in 24, and that much higher in 11. Only 10 of the lower ones were converged saddles that lead to the products, and those were at most 0.5 eV lower.", "As a test of the program alone, VASP made r²SCAN+rVV10 single points on the same structures for 1099 steps of smaller fragments without spin. Its barriers differed from our DFT code's by a mean 0.004 eV (0.6% of their mean size), and by at most 0.03."], "outcome": "The top is a saddle that was converged on DFT's forces, with a negative curvature along its mode. DFT relaxations from its two sides gave the structures before and after it. Those could stop at 0.05 eV/Å, so either may be a shelf and no true minimum.", "top_above_the_reactants_eV": {"rev-vdW-DF2": 0.58, "r²SCAN+rVV10": 0.54, "optB88-vdW": 0.63, "RPBE": 0.54, "range": "0.09 eV, 16% of their mean size (0.09 eV without RPBE)"}, "reaction_energy_eV": {"rev-vdW-DF2": -0.04, "r²SCAN+rVV10": -0.18, "optB88-vdW": 0.08, "RPBE": -0.17, "range": "0.26 eV, 221% of their mean size (0.26 eV without RPBE)", "signs": "differ"}, "rates": {"about": "By transition-state theory, at kT/h over the highest in free energy of the top and the two sides, with no tunnelling, diffusion or count of equivalent paths. Where two fragments meet, a constant is per site, and is to be multiplied by both coverages. The adsorbate's atoms vibrate harmonically on a rigid slab, with imaginary modes and those under 50 cm⁻¹ raised to that, which understates the entropy of what is loosely bound.", "°C": [200, 300, 400], "forward": {"rev-vdW-DF2_zero_point_change_to_the_top_eV": -0.02, "rev-vdW-DF2_prefactor_over_the_top_at_300_°C_per_s": "4.1e+12", "log10_rate_constant_per_s": {"rev-vdW-DF2": [6.6, 7.7, 8.4], "r²SCAN+rVV10": [7.0, 8.0, 8.7], "optB88-vdW": [6.1, 7.2, 8.0], "RPBE": [7.0, 8.0, 8.7], "range": [0.9, 0.8, 0.7], "range_without_RPBE": [0.9, 0.8, 0.7]}}, "backward": {"rev-vdW-DF2_zero_point_change_to_the_top_eV": -0.02, "rev-vdW-DF2_prefactor_over_the_top_at_300_°C_per_s": "4.8e+12", "log10_rate_constant_per_s": {"rev-vdW-DF2": [6.3, 7.4, 8.2], "r²SCAN+rVV10": [5.2, 6.5, 7.5], "optB88-vdW": [7.0, 8.1, 8.8], "RPBE": [5.3, 6.6, 7.5], "range": [1.8, 1.6, 1.3], "range_without_RPBE": [1.8, 1.6, 1.3]}}}, "in_rev-vdW-DF2": {"apart": {"Al(N(CH3)2)(Cp)*": "Al to 2 Al and 2 Rh; N to 1 Al", "Al(Cp)*": "Al to 2 Al and 2 Rh", "N(CH3)2*": "N to 1 Al and 1 Rh"}, "along_the_path": {"before": {"eV_against_the_top_on_the_structures_mesh": -0.59, "parting_Al1–N6_Å": 1.96, "bonded": "Al to 2 Al and 2 Rh; N to 1 Al"}, "top": {"eV_against_the_top_on_the_structures_mesh": 0.0, "parting_Al1–N6_Å": 2.81, "bonded": "Al to 2 Al and 2 Rh; N to 1 Al"}, "after": {"eV_against_the_top_on_the_structures_mesh": -0.32, "parting_Al1–N6_Å": 3.57, "bonded": "Al to 2 Al and 2 Rh; N to 1 Al and 1 Rh"}}, "at_the_top": {"bonds_to_the_slab_Å": {"Al1–Rh(s)": [2.48, 2.54], "Al1–Al(s)": [2.82, 2.9], "N6–Al(s)": [1.93]}, "own_bonds_Å": {"C2–N6": 1.46, "N6–C7": 1.46, "Al1–C11": 2.18, "Al1–C13": 2.23, "C11–C13": 1.43, "Al1–C15": 2.4, "C13–C15": 1.42, "Al1–C17": 2.45, "C15–C17": 1.41, "Al1–C19": 2.31, "C11–C19": 1.43, "C17–C19": 1.42}, "bader_charge_e": 0.25, "bader_charges_e": {"Al1": 1.73, "C2": 0.32, "N6": -1.3, "C7": 0.31, "C11": -0.28, "C13": -0.26, "C15": -0.16, "C17": -0.15, "C19": -0.2}, "work_function_eV": {"clean": 5.05, "with_it": 4.12}, "d_band_centre_of_the_bonded_atoms_when_clean_eV": -1.61, "largest_move_of_a_slab_atom_Å": 0.26, "wavenumbers_cm-1": "136i 46 59 64 84 110 132 153 168 188 207 223 242 252 283 317 440 483 584 595 778 784 807 832 841 866 890 909 999 1005 1020 1051 1057 1061 1103 1117 1120 1197 1245 1339 1344 1377 1392 1399 1415 1420 1424 1431 1451 2841 2860 2894 2906 2916 2955 3116 3129 3141 3146 3156", "structure_Å": "Al1 0.00 0.00 1.93; C2 3.21 -0.32 2.87; H3 2.85 -0.31 3.92; H4 3.08 0.69 2.46; H5 4.29 -0.54 2.91; N6 2.48 -1.31 2.09; C7 2.53 -2.60 2.78; H8 2.04 -2.54 3.78; H9 2.01 -3.38 2.19; H10 3.57 -2.94 2.95; C11 0.04 -0.33 4.09; H12 0.78 -1.02 4.49; C13 0.21 1.07 3.87; H14 1.12 1.64 4.05; C15 -1.03 1.59 3.40; H16 -1.22 2.62 3.10; C17 -1.95 0.53 3.31; H18 -2.97 0.60 2.92; C19 -1.30 -0.66 3.72; H20 -1.73 -1.66 3.73; Al(s) 1.90 -1.22 0.24; Al(s) -1.69 1.25 -0.07; Rh(s) 0.93 1.19 -0.12; Rh(s) -0.74 -1.20 -0.12"}}, "run_times": ["a search for a fragment's poses with the learned potential PET-MAD (84 atoms): 679 s on 16 vCPUs (Intel Xeon).", "a search for a step's saddles with the learned potential PET-MAD (84 atoms): 653 s on 16 vCPUs (Intel Xeon).", "rev-vdW-DF2 search for a saddle and its ends in our DFT code, with the learned potential PET-MAD choosing the steps (84 atoms): 1,014 s on 16 vCPUs (Intel Xeon).", "rev-vdW-DF2 relaxation of a slab in our DFT code (64 atoms): 21 s on 16 vCPUs (AMD EPYC).", "rev-vdW-DF2 single point on a slab in our DFT code, with a search for lower electronic states, 3 runs (64 to 84 atoms): 12 to 175 s each on 16 vCPUs (AMD EPYC).", "r²SCAN+rVV10 single point on a slab in our DFT code, with a search for lower electronic states, 2 runs (64 to 84 atoms): 72 to 99 s each on 16 vCPUs (AMD EPYC).", "optB88-vdW single point on a slab in our DFT code, with a search for lower electronic states, 2 runs (64 to 84 atoms): 21 to 93 s each on 16 vCPUs (AMD EPYC, Intel Xeon).", "RPBE single point on a slab in our DFT code, with a search for lower electronic states, 2 runs (64 to 84 atoms): 18 to 69 s each on 16 vCPUs (AMD EPYC, Intel Xeon).", "searches for saddles and their ends with a learned potential, and not DFT (84 atoms): 28 s on one shared H100.", "rev-vdW-DF2 force constants of an adsorbate by finite differences in our DFT code, 4 runs (84 atoms): 291 to 746 s each on 16 vCPUs (AMD EPYC, Intel Xeon)."]}